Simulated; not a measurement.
{"formula": "CdGeAs2", "space_group": "I-42d", "property": "the electronic permittivity and Born charges in a chosen functional, on the same structure", "method": {"name": "the electrons' response, starting from the crystal as relaxed in r²SCAN+rVV10", "program": "our DFT code", "settings": {"functional": "hse06"}, "as_run": ["Our DFT code calculated the response to a field by perturbation theory in HSE06, on the structure from r²SCAN+rVV10."], "in_general": "Perturbation theory in the chosen functional, with no U, gives the electrons' response to a uniform field, with local fields and exchange and correlation. The structure and magnetic order stay the ground state's, so a difference between functionals is the electrons' alone. Against about 20 crystals' measurements, the mean permittivity in PBEsol was typically 10% high, in r²SCAN 4% high and in HSE06 2% off, more at narrow gaps. Our DFT code, or in a repeat VASP, gives the permittivity and the Born charges, and our own scripts impose the crystal's symmetry and the charges' sum rule, and take square roots for the indices."}, "notes": ["Our DFT code calculated the response to a field by perturbation theory in HSE06, on the structure from r²SCAN+rVV10."], "caution": "Some of these results are doubtful; see the notes after them.", "structure": {"cell": {"a": 5.956, "c": 11.243}, "sites": [["Cd", "4a", 0, 0, 0], ["Ge", "4b", 0, 0, 0.5], ["As", "8d", 0.2784, 0.25, 0.125]], "relaxed_in": "r²SCAN+rVV10", "starting_structure": "a calculated one from the Materials Project"}, "values": {"electronic_permittivity_in_HSE06": null, "refractive_index_in_HSE06": null, "birefringence_in_HSE06": null}, "notes_on_the_results": {"notes": ["This tool's values are printed only as calculated, and are too unsure to count as results. The response to a field didn't converge with the k-points of our usual mesh, and no finer one was run.", "Electronic permittivity ε∞, with the ions held: 11.19 in the plane of a and b and 11.90 along c, with a mean of 11.43. Well below the gap and above the vibrations, the mean gives a refractive index of 3.380, and the birefringence is 0.105, with the higher index for a field along c.", "Born charges in e, as means over directions: Cd +2.19 (principal values +1.92, +2.33 and +2.33), Ge +1.93, As −2.06."]}, "run_times": {"this_calculation": ["Our DFT code, HSE06 single point (8 atoms, 36 k-points): 44 s on 16 vCPUs (AMD EPYC).", "Our DFT code, HSE06 DFPT permittivity and Born charges with their ground state (8 atoms, 36 k-points): 11 min on 16 vCPUs (AMD EPYC).", "Together these used 3.1 vCPU-hours."]}}